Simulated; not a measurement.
{"formula": "Li2GeO3", "space_group": "Cmc2_1", "property": "the elastic constants, and the bulk, shear and Young's moduli", "method": {"name": "small strains, starting from the crystal as relaxed in vdW-DF2", "program": "VASP 6.6.1", "run_in": "vdW-DF2", "as_run": ["VASP strained the relaxed crystal, in vdW-DF2."], "in_general": "The cell is strained slightly along each independent direction, its atoms are relaxed, and the elastic constants are read from the stresses, in the ground state's own method and magnetic order. The moduli are Hill's means for a dense polycrystal at 0 K. They say how a perfect crystal gives at first, and nothing of when it yields or breaks. Our DFT code, VASP or ABINIT gives the forces and stresses, and our own scripts fit the constants to them. Outside our DFT code they also relax the atoms, and they correct VASP's stress for its cutoff."}, "notes": ["VASP strained the relaxed crystal, in vdW-DF2."], "values": {"bulk_modulus_in_GPa": 69, "shear_modulus_in_GPa": 42, "Young's_modulus_in_GPa": 106}, "structure": {"cell": {"a": 9.718, "b": 5.55, "c": 5.017}, "sites": [["Li", "8b", 0.1756, 0.1582, 0], ["Ge", "4a", 0, 0.3191, 0.4867], ["O", "4a", 0, 0.3615, 0.8585], ["O", "8b", 0.1554, 0.1787, 0.391]], "relaxed_in": "vdW-DF2", "starting_structure": "a measured one from the Crystallography Open Database"}, "notes_on_the_results": {"notes": ["Elastic constants in GPa (atoms relaxed under strains of about 1%, x along a and y in the plane of a and b): C₁₁ = 126, C₁₂ = 40.6, C₁₃ = 40.3, C₂₂ = 118, C₂₃ = 38.8, C₃₃ = 136, C₄₄ = 48.8, C₅₅ = 40.8, C₆₆ = 37.3.", "A polycrystal, by Hill's mean: bulk modulus 68.6 GPa, shear modulus 42.5 GPa, Young's modulus 106 GPa, Poisson's ratio 0.24."]}, "run_times": {"this_calculation": ["The learned potential PET-OMat, finite-difference Hessian to precondition DFT's relaxation, 6 runs (12 atoms): 12 to 13 s each on 4 vCPUs (AMD EPYC), summing to 76 s.", "VASP, vdW-DF2 relaxation in a fixed cell for the elastic constants, 6 runs (12 atoms, 144 k-points): from 1.8 min (3 steps) to 3.1 min (4 steps) on 16 vCPUs (AMD EPYC), summing to 15 min.", "Together these used 4.1 vCPU-hours."]}}